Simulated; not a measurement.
{"formula": "Tl4CrI6", "space_group": "P4/mnc", "property": "electric field gradients and quadrupole couplings", "method": {"name": "r²SCAN+U+rVV10 (U = 1 eV on Cr)", "program": "dft", "known_error": "In our tests on 74 crystals, none a known magnet or with a U, 83 quadrupole couplings lay typically 10% from the measured ones, but small ones can be far off, and in four salts with nearly degenerate d orbitals Fe's Mössbauer splittings were mostly 1.6 to 3 times too large."}, "notes": ["The gradients are for atoms at rest. Vzz is the tensor's principal value of largest size. A coupling is the size of eQVzz/h, for the isotope's tabulated quadrupole moment Q (Stone, IAEA, INDC(NDS)-0833, 2021). A site's number counts its element's sites in the structure's order.", "Spin–orbit coupling is left out, which can move the gradients at and beside Tl and I. In our tests it moved some heavy elements' by next to nothing, and Bi's in Bi₂Se₃ by over half.", "We haven't compared a gradient at Tl with measurement, so the known error doesn't cover it.", "The gradients are those of the magnetic state, whose order, uneven filling of the orbitals or slight distortion can give a site a gradient or an asymmetry that the structure's symmetry forbids. Where it makes a site's atoms differ, the largest is given. An NQR line leaves out the hyperfine field of that order, which would split it.", "The remaining notes are on the crystal's structure and ground state.", "A measured crystal that otherwise matches it is reported with a distortion to a lower symmetry, which the calculated one lacks.", "In our tests on five chlorides and bromides, the gap in r²SCAN with a U was up to 1.5 eV too narrow.", "r²SCAN+U+rVV10 can choose the wrong magnetic order, or give one to a crystal that really has none."], "caution": "Some of these results are doubtful; see the notes after them.", "structure": {"cell": {"a": 9.053, "c": 9.65}, "sites": [["Tl", "8g", 0.1427, 0.6427, 0.25], ["Cr", "2a", 0, 0, 0], ["I", "4e", 0, 0, 0.2839], ["I", "8h", 0.142, 0.3033, 0]], "relaxed_in": "r²SCAN+U+rVV10 (U = 1 eV on Cr)", "starting_structure": "a calculated one from the Materials Project"}, "values": {"sites": {"Tl": {"Vzz_1e21_V_per_m2": -3.97, "asymmetry": 0.92}, "Cr": {"Vzz_1e21_V_per_m2": 7.12, "asymmetry": 0.0, "isotope": "53Cr", "quadrupole_coupling_size_MHz": 25.8, "highest_NQR_line_MHz": 12.9}, "I1": {"Vzz_1e21_V_per_m2": 16.9, "asymmetry": 0.0, "Vzz_axis": "along c (towards a neighbouring Cr)", "isotope": "127I", "quadrupole_coupling_size_MHz": 281, "highest_NQR_line_MHz": 84.3}, "I2": {"Vzz_1e21_V_per_m2": 5.83, "asymmetry": 0.47, "Vzz_axis": "at right angles to c", "isotope": "127I", "quadrupole_coupling_size_MHz": 97.0, "highest_NQR_line_MHz": 28.0}}}, "ground_state": {"method": "r²SCAN+U+rVV10", "program": "dft", "energy_above_hull_meV_per_atom": 0, "magnetic_order": "ferromagnetic", "kind_of_order_is_decided_in_this_method": false}, "notes_on_the_results": {"notes": ["By Löwdin's projections, I1's p orbital along the axis of Vzz holds 1.72 electrons, and the two across it 1.77 each on average; I2's p orbital along the axis of Vzz holds 1.78 electrons, and the two across it 1.75 each on average. These counts move charge from anions to cations, so they compare only between sites with like neighbours, and to about 0.03 electron. In our tests an imbalance of under 0.2 electron followed the gradient poorly.", "Where the asymmetry is near 1, Vzz's sign and axis say little.", "The remaining notes are on the crystal's structure and ground state.", "The magnetic order is undecided, since the lowest states are too close to rank with confidence. The spins lie 8.0 Å or more apart and hardly couple, so they would be paramagnetic at all but the lowest temperatures.", "The gap depends on the order: in r²SCAN+U+rVV10 and on the same k-points, another state, with opposed spins and no net moment, has a gap that is 0.09 eV wider.", "The electrons with a U may settle in several states, and this is the lowest that a search found in this cell.", "The ground state's band edges weren't searched for again with spin–orbit coupling, so its gap with that may be too wide."]}, "run_times": {"this_property": ["r²SCAN+U+rVV10 single point with electric field gradients (22 atoms, 48 k-points, spin-polarised): 62 s on 16 vCPUs (Intel Xeon).", "r²SCAN+U+rVV10 single point (22 atoms, 48 k-points, spin-polarised): 68 s on 16 vCPUs (Intel Xeon).", "Together these used 35 vCPU-minutes."]}}